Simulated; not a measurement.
{"formula": "LiGaCr4S8", "space_group": "F-43m", "property": "band gap", "method": {"name": "HSE06, without phonons or spin–orbit coupling", "program": "dft", "known_error": "In our tests on 44 magnetic insulators of 3d metals, HSE06 missed the measured gap, mostly an edge of absorption, by 0.7 eV on average, and was usually too wide."}, "notes": ["Whether the gap is direct is judged in the zone of the magnetic cell, which is twice as large as the crystal's primitive cell and folds its bands.", "HSE06 can open a false gap in a magnetic chalcogenide, pnictide or intermetallic compound of V, Cr, Fe, Co or Ni that is really a metal, or make a real gap far too wide: in one of our tests three times the measured one.", "The remaining notes are on the crystal's structure and ground state.", "r²SCAN can choose the wrong magnetic order, or give one to a crystal that really has none."], "values": {"band_gap_eV": 2.13, "gap_type": "direct", "least_direct_gap_eV": 2.13}, "structure": {"cell": {"a": 10.023}, "sites": [["Li", "4a", 0, 0, 0], ["Ga", "4c", 0.25, 0.25, 0.25], ["Cr", "16e", 0.6287, 0.6287, 0.6287], ["S", "16e", 0.383, 0.383, 0.383], ["S", "16e", 0.8639, 0.8639, 0.8639]], "relaxed_in": "r²SCAN", "starting_structure": "a calculated one from the Materials Project"}, "ground_state": {"method": "r²SCAN", "program": "dft", "energy_above_hull_meV_per_atom": 0, "band_gap_eV": 1.48, "magnetic_order": "antiferromagnetic"}, "run_times": {"this_property": ["HSE06 single point with band energies (28 atoms, 18 k-points, bands at 5 k-points, spin-polarised): 2.2 min on 16 vCPUs (Intel Xeon)."]}}